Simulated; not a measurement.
{"formula": "Pd2PtZn2", "space_group": "Cmmm", "property": "plasma frequency and Fermi velocity", "method": {"name": "r²SCAN", "program": "The DFT code and BoltzTraP2 26.3.1", "known_error": "In our tests on 28 metals, its plasma frequencies missed the measured ones by 13% in the median and were mostly too high, most of all in the magnets Fe and FeSn, at 1.7 and 2.6 times the measured."}, "notes": ["BoltzTraP2 interpolated the bands from 495 irreducible k-points. The sums over the Fermi surface are at 300 K, without spin–orbit coupling. The plasma frequency is Drude's, unscreened. All electrons are taken to have one mean free path λ, which isn't calculated. Correlations that make electrons heavier are left out."], "values": {"plasma_frequency_eV": 6.29, "rms_fermi_velocity_1e5_m_per_s": 9.45, "resistivity_times_mean_free_path_1e-16_ohm_m2": 12.1, "lowest_plasma_frequency_eV": 6.22, "highest_plasma_frequency_eV": 6.44, "resistivity_times_mean_free_path_along_best_axis_1e-16_ohm_m2": 11.2, "resistivity_times_mean_free_path_along_worst_axis_1e-16_ohm_m2": 13.0}, "structure": {"cell": {"a": 2.888, "b": 17.576, "c": 2.893}, "sites": [["Pd", "4i", 0, 0.1841, 0], ["Pt", "2a", 0, 0, 0], ["Zn", "4j", 0, 0.4042, 0.5]], "relaxed_in": "r²SCAN", "starting_structure": "a calculated one from the Alexandria database"}, "ground_state": {"method": "r²SCAN", "program": "dft", "energy_above_hull_meV_per_atom": 90, "magnetic_order": "none"}, "notes_on_the_results": {"notes": ["The plasma frequency is 6.44 eV along a, 6.22 along c and 6.22 along b, with a root mean square of 6.29. On their own k-mesh, these sums have 0.25 states per eV and atom at the Fermi level.", "The resistivity times λ is 11.2 × 10⁻¹⁶ Ω m² along a, 12.2 along c and 13.0 along b, with a harmonic mean of 12.1."]}, "run_times": {"this_property": ["r²SCAN single point with band energies, 3 runs (5 atoms, 630 k-points): from 11 s (bands at 495 k-points) to 22 s (bands at 320 k-points) on 4 vCPUs, summing to 49 s.", "BoltzTraP2, band interpolation and Boltzmann transport, 2 runs (5 atoms, 7 bands): 11 s (179 irreducible k-points) and 13 s (495 irreducible k-points) on 4 vCPUs (AMD EPYC).", "Together these used 4.9 vCPU-minutes."]}}